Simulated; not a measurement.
{"formula": "Ba4MgSi2N6", "space_group": "Fddd", "property": "surface energy and band edges", "of": {"face": "(0 0 1)", "termination": "Ba, with Ba at 0.38 Å and 2 N at 2.05 Å beneath it as cut"}, "method": {"name": "r²SCAN on a slab, with HSE06 for the band edges that are marked so", "program": "dft", "known_error": "In our tests on ten faces, ionisation energies were on average 0.4 eV off in HSE06 and 0.8 in r²SCAN, and up to 1.1 and 1.7 too low (MgO), and seven faces' affinities 0.3 and 0.4 eV off on average, and up to 0.9 and 1.2; the surface energy is untested."}, "notes": ["The band edges are the crystal's own, and leave out the face's states in the gap.", "The cut isn't flat, but goes round some atoms.", "The cut breaks 35.7 Ba–N (2.88 to 3.23 Å) bonds per nm², for the two new faces together.", "The slab is bare and stoichiometric. A learned potential (PET-OMat) chose its cut and starting positions, from which r²SCAN relaxed it, with its middle held. A reconstruction may have been missed.", "The remaining notes are on the crystal's structure and ground state.", "The gap in r²SCAN is typically 20 to 30% too narrow, by our tests."], "caution": "Some of these results are doubtful; see the notes after them.", "structure": {"origin_choice": 2, "cell": {"a": 7.89, "b": 11.363, "c": 20.414}, "sites": [["Ba", "16g", 0.125, 0.125, 0.2938], ["Ba", "16g", 0.125, 0.125, 0.4749], ["Mg", "8a", 0.125, 0.125, 0.125], ["Si", "16e", 0.4671, 0.125, 0.125], ["N", "16f", 0.125, 0.5099, 0.125], ["N", "32h", 0.0855, 0.3705, 0.4431]], "relaxed_in": "r²SCAN", "starting_structure": "a calculated one from the Materials Project", "slab": {"atoms": 156, "thickness_A": 30.6, "surface_cell": {"a": 6.92, "b": 13.13, "gamma": 99.1}}}, "values": {"surface_energy_J_per_m2": 0.96, "ionisation_energy_eV": 1.34, "electron_affinity_eV": -0.6, "ionisation_energy_hse06_eV": 1.53, "electron_affinity_hse06_eV": -1.02, "gap_at_face_eV": 0.36, "empty_surface_states_below_conduction_bottom_eV": 1.57, "tensile_surface_stress_averaged_over_directions_N_per_m": 0.6, "outer_atoms_move_out_from_slab_middle_A": {"Ba": -1.38}}, "ground_state": {"method": "r²SCAN", "program": "dft", "energy_above_hull_meV_per_atom": 0, "magnetic_order": "none"}, "notes_on_the_results": {"notes": ["The ionisation energy lies outside the usual range, so it may be wrong.", "Relaxing moves Ba atoms by up to 3.0 Å, so the values are of a face that has rearranged, and may no longer end as it was cut.", "The lowest of the face's empty states lies only 0.97 eV under the vacuum level, and so may reach well outside the face."]}, "run_times": {"this_property": ["The learned potential PET-OMat, first guess at the structure, which DFT may not use (26 atoms): 8 s on 4 vCPUs (AMD EPYC).", "The learned potential PET-OMat, screening and relaxations of candidate slabs, 3 runs (at most 128 atoms): from 2.3 min (1 face) to 12 min (14 faces) on 16 vCPUs (AMD EPYC), summing to 18 min.", "r²SCAN relaxation in a fixed cell, 6 runs (cell with vacuum): from 40 s (52 atoms, 6 k-points, 7 steps) to 7.2 min (104 atoms, 6 k-points, 29 steps) on 16 vCPUs (AMD EPYC), summing to 17 min.", "r²SCAN single point, 10 runs: from 23 s (78 atoms, 4 k-points, cell with vacuum) to 7.3 min (156 atoms, 15 k-points, cell with vacuum) on 16 vCPUs (AMD EPYC), summing to 16 min.", "r²SCAN single point, 2 runs (26 atoms): 21 s (30 k-points) and 50 s (72 k-points) on 4 vCPUs (AMD EPYC).", "r²SCAN single point with band energies, 3 runs (cell with vacuum): from 2.2 min (130 atoms, 6 k-points, bands at 14 k-points) to 9.8 min (156 atoms, 15 k-points, bands at 17 k-points) on 16 vCPUs, summing to 16 min.", "r²SCAN single point with band energies, 2 runs (26 atoms, bands at 1 k-point): 12 s (3×3×3 k-mesh) and 18 s (24 k-points) on 4 vCPUs (AMD EPYC).", "HSE06 single point with band energies (26 atoms, 24 k-points, bands at 3 k-points): 41 s on 16 vCPUs (AMD EPYC).", "HSE06 single point, 2 runs (cell with vacuum): 35 min (78 atoms, 4 k-points) and 1.9 h (104 atoms, 6 k-points) on 32 vCPUs (AMD EPYC).", "HSE06 single point (52 atoms, 6 k-points, cell with vacuum): 26 min on 16 vCPUs (AMD EPYC).", "Together these used 105 vCPU-hours.", "These runs were for 3 cuts of its faces together."]}}